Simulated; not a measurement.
{"formula": "NbRuRhIr", "space_group": "Pmmm", "property": "plasma frequency and Fermi velocity", "method": {"name": "r²SCAN", "program": "The DFT code and BoltzTraP2 26.3.1", "known_error": "In our tests on 28 metals, its plasma frequencies missed the measured ones by 13% in the median and were mostly too high, most of all in the magnets Fe and FeSn, at 1.7 and 2.6 times the measured."}, "notes": ["BoltzTraP2 interpolated the bands from 559 irreducible k-points. The sums over the Fermi surface are at 300 K, without spin–orbit coupling. The plasma frequency is Drude's, unscreened. All electrons are taken to have one mean free path λ, which isn't calculated. Correlations that make electrons heavier are left out."], "values": {"plasma_frequency_eV": 6.2, "rms_fermi_velocity_1e5_m_per_s": 5.6, "resistivity_times_mean_free_path_1e-16_ohm_m2": 7.83, "lowest_plasma_frequency_eV": 5.72, "highest_plasma_frequency_eV": 6.69, "resistivity_times_mean_free_path_along_best_axis_1e-16_ohm_m2": 6.97, "resistivity_times_mean_free_path_along_worst_axis_1e-16_ohm_m2": 8.93}, "structure": {"cell": {"a": 3.871, "b": 3.864, "c": 3.898}, "sites": [["Nb", "1a", 0, 0, 0], ["Ru", "1f", 0.5, 0.5, 0], ["Rh", "1g", 0, 0.5, 0.5], ["Ir", "1d", 0.5, 0, 0.5]], "relaxed_in": "r²SCAN", "starting_structure": "a calculated one from the Alexandria database"}, "ground_state": {"method": "r²SCAN", "program": "dft", "energy_above_hull_meV_per_atom": 3, "magnetic_order": "none"}, "notes_on_the_results": {"notes": ["The plasma frequency is 6.69 eV along c, 6.15 along b and 5.72 along a, with a root mean square of 6.20. On their own k-mesh, these sums have 0.68 states per eV and atom at the Fermi level.", "The resistivity times λ is 6.97 × 10⁻¹⁶ Ω m² along c, 7.82 along b and 8.93 along a, with a harmonic mean of 7.83."]}, "run_times": {"this_property": ["r²SCAN single point with band energies, 3 runs (4 atoms, 686 k-points): from 11 s (bands at 219 k-points) to 14 s (bands at 320 k-points) on 4 vCPUs (AMD EPYC), summing to 37 s.", "BoltzTraP2, band interpolation and Boltzmann transport, 2 runs (4 atoms, 7 bands): 11 s (219 irreducible k-points) and 14 s (559 irreducible k-points) on 4 vCPUs (AMD EPYC).", "Together these used 4.1 vCPU-minutes."]}}